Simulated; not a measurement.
{"material": "amorphous H₄₀Si₃₇B₁₈C₅ at 1.777 g/cm³", "nominal_atomic_percent": {"B": 18.0, "C": 5.0, "H": 40.0, "Si": 37.0}, "how_its_cells_were_made": "Learned potentials (NEPs) cooled 6 melts of about 139 atoms (starting temperature 2300 to 2600 K) at 5.1 to 5.7 K/ps, at the stated density. Of several coolings of each, the amorphous one of lowest energy was annealed by the learned potential PET-MAD. The amorphous ones were 6 from NEP89. VASP, in r²SCAN+rVV10 without spin, then relaxed each glass's atoms at 0 K. Springs hindered gas molecules from forming while it was hot. The density is an input. So fast a quench leaves far more dangling bonds than a real film has, and the composition may really crystallise or unmix.", "caution": "Some of these results are doubtful; see the notes after them.", "remarks": ["Some of these results are doubtful; see the notes after them."], "cell": "Number 6 of 6. One cell's values scatter about the glass's.", "atoms_in_the_cell": {"B": 25, "C": 7, "H": 57, "Si": 53}, "structure": {"method": "A learned potential's quench, last relaxed in r²SCAN+rVV10 by our DFT code.", "cubic_cell_side_angstrom": 12.11, "positions_angstrom": {"B": [[11.72, 10.64, 11.25], [4.86, 7.38, 10.27], [7.06, 6.25, 8.09], [6.66, 1.11, 1.3], [0.42, 10.17, 9.84], [7.16, 11.54, 1.2], [5.65, 8.57, 9.32], [7.7, 0.54, 12.06], [0.44, 9.07, 11.19], [6.56, 7.12, 9.67], [9.37, 1.74, 1.93], [0.38, 11.95, 10.21], [6.2, 11.92, 7.25], [11.11, 4.54, 5.91], [7.13, 0.19, 2.78], [9.38, 0.94, 0.34], [8.81, 0.62, 3.17], [8.07, 2.06, 0.79], [0.47, 5.07, 5.11], [8.77, 11.39, 0.61], [6.79, 7.97, 8.18], [0.46, 4.69, 6.81], [7.71, 1.85, 2.52], [9.81, 0.05, 1.8], [8.45, 11.2, 2.36]], "C": [[9.21, 0.54, 8.7], [9.44, 5.86, 0.12], [9.16, 11.14, 8.88], [10.41, 7.79, 7.69], [10.18, 3.63, 9.5], [10.01, 7.72, 9.15], [10.26, 10.71, 5.7]], "H": [[9.24, 8.46, 9.4], [0.02, 6.09, 9.71], [5.58, 6.29, 10.21], [10.19, 1.19, 11.63], [11.0, 11.77, 1.99], [9.2, 3.49, 9.04], [9.07, 6.89, 0.01], [9.56, 7.63, 7.02], [7.64, 9.96, 5.28], [7.46, 8.61, 1.46], [8.81, 10.62, 8.0], [11.16, 7.04, 7.44], [7.95, 3.13, 0.28], [6.56, 10.49, 0.77], [10.19, 5.28, 6.06], [11.04, 10.84, 6.45], [8.21, 5.93, 7.97], [7.12, 11.32, 7.7], [9.05, 10.42, 12.09], [5.56, 1.5, 1.13], [11.44, 4.0, 7.05], [8.64, 3.68, 6.6], [9.65, 1.01, 9.57], [11.71, 1.42, 6.97], [5.89, 9.67, 9.71], [11.95, 8.05, 11.35], [0.5, 5.48, 7.71], [10.9, 2.96, 9.02], [3.55, 1.04, 1.11], [10.83, 8.77, 7.45], [7.66, 8.71, 7.83], [8.5, 10.87, 9.71], [9.36, 11.22, 6.02], [1.51, 7.38, 7.31], [10.14, 10.75, 9.11], [10.56, 10.47, 11.09], [0.19, 6.17, 4.69], [10.49, 4.67, 9.38], [8.64, 10.16, 2.91], [9.61, 6.74, 9.41], [9.92, 7.02, 4.64], [7.4, 7.14, 10.51], [11.81, 0.24, 9.31], [10.48, 5.84, 11.9], [7.33, 2.75, 3.2], [8.85, 5.21, 11.57], [9.19, 0.68, 4.3], [9.81, 0.81, 7.83], [10.86, 7.91, 9.79], [7.28, 0.46, 10.95], [10.11, 3.38, 10.56], [7.14, 3.02, 10.49], [6.35, 12.04, 3.65], [11.97, 9.89, 8.83], [8.22, 0.97, 8.55], [10.58, 11.14, 4.75], [10.06, 9.65, 5.57]], "Si": [[2.32, 2.91, 2.35], [7.69, 7.97, 2.78], [5.93, 4.57, 7.98], [6.28, 5.16, 4.77], [4.94, 10.4, 0.39], [4.41, 1.91, 5.15], [5.27, 0.93, 8.72], [4.8, 8.56, 7.44], [3.94, 3.3, 10.9], [0.42, 1.72, 5.75], [3.49, 4.4, 0.82], [6.31, 7.11, 6.22], [4.74, 10.7, 6.53], [2.6, 11.47, 7.02], [4.1, 11.18, 2.49], [4.15, 4.19, 4.96], [3.72, 4.85, 7.11], [1.46, 11.84, 4.98], [4.55, 8.01, 0.07], [2.91, 6.57, 3.12], [1.3, 5.51, 10.19], [2.92, 8.25, 4.73], [11.5, 3.35, 4.41], [2.2, 11.22, 9.33], [6.97, 5.75, 2.6], [10.57, 3.28, 2.27], [12.01, 10.47, 1.07], [9.85, 7.25, 3.17], [0.41, 3.0, 0.93], [2.01, 10.36, 2.04], [4.68, 9.79, 4.37], [3.07, 6.97, 9.48], [2.94, 7.12, 6.92], [11.67, 8.59, 2.56], [1.28, 5.15, 0.37], [1.1, 9.6, 4.08], [1.94, 3.32, 7.42], [1.01, 1.53, 11.19], [3.08, 0.9, 3.55], [9.32, 5.3, 1.92], [2.26, 8.7, 0.39], [6.81, 8.87, 4.7], [1.83, 3.27, 9.76], [6.41, 1.36, 6.05], [5.9, 3.0, 9.69], [4.77, 6.2, 1.68], [7.2, 3.55, 6.25], [3.44, 1.5, 7.26], [2.07, 4.56, 3.99], [2.11, 8.98, 10.09], [4.23, 11.75, 10.52], [1.17, 7.09, 1.65], [3.24, 1.28, 11.78]]}}, "density": {"method": "It's an input.", "g_per_cm3": 1.78}, "pressure": {"method": "The static pressure at that density, in r²SCAN+rVV10 by our DFT code.", "known_error": "It was within 1.5 GPa of VASP's in 19 films. It depends on the quench, and isn't a prediction of a deposited film's stress.", "gpa": 0.5}, "thermal_conductivity": {"method": "Calculated by the harmonic theory of Allen and Feldman, in r²SCAN+rVV10 without spin, by our plane-wave PAW DFT code. That relaxed the cell's atoms again at its volume, to 0.003 eV/Å, and found its force constants by perturbation theory, at 500 eV and the k-point (¼, ¼, ¼). They were interpolated to 4×4×4 wavevectors. The long-ranged forces of the Born charges are left out in this cell, and the levels there are smeared by 0.05 eV. A mode's diffusivity sums its couplings to the others by the heat flux, and we gave that sum's delta function a Gaussian's standard deviation of 1.2 meV, which is four spacings of the lower half of the modes. The modes have Bose–Einstein statistics, and the structure is frozen at every temperature. Anharmonicity, the long free paths of sound waves, any electrons' heat and a film's interfaces are left out.", "known_error": "It failed its check, and can read far too low. For 17 films of silicon nitride, silicon and carbon at room temperature, it gave a median 0.7 of the measured value, and 0.4 to 1.0 for eight in ten. It told them apart no better than one constant does. Hydrogenated silicon came out at a third of the measured value, and a bulk diamond-like carbon at under a tenth. Three carbon films read 0.8 to 1.5 at room temperature, and 0.4 to 0.9 at 100 K.", "at_300_k_w_per_m_k": 0.454, "along_x_y_and_z_at_300_k_w_per_m_k": [0.342, 0.553, 0.467], "by_temperature_w_per_m_k": {"100 K": 0.303, "150 K": 0.375, "200 K": 0.415, "250 K": 0.439, "300 K": 0.454, "400 K": 0.471, "500 K": 0.48, "600 K": 0.485}, "notes_on_the_results": {"cautions": ["Its response to a field was very uneven, or off by over 10% by the program's estimate, so it was run again without the field."]}}, "notes_on_the_results": {"caution": ["Some or all of this glass's cells have partly unmixed, into domains about as wide as a cell. So the values can depend on the cell's size, and needn't be a uniform glass's."], "remarks": ["The cells together hold free molecules, which a real film might lose: 5 C2H6, 18 CH4."]}, "run_times": ["r²SCAN+rVV10 relaxation, perturbation theory with a field and Allen–Feldman sums in our DFT code (142 atoms): 2,125 s on 16 vCPUs (AMD EPYC).", "r²SCAN+rVV10 relaxation, perturbation theory and Allen–Feldman sums in our DFT code (142 atoms): 1,947 s on 16 vCPUs (AMD EPYC)."]}